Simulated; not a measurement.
{"formula": "C8H18Cl4N2O4Pt", "space_group": "P2_1/c", "property": "Bader charges", "method": {"name": "r²SCAN+rVV10, with Bader's analysis of the density", "program": "our DFT code", "known_error": "In our tests on over 100 crystals, our DFT code's and VASP's mean charges of an element differed by 0.01 e in the median, and by about 0.3 e at most, in perchlorates, where our DFT code's match a calculation with all the electrons."}, "notes": ["Sites are numbered by element in the order of the structure's list, and are given only where an element's atoms differ by 0.05 e or more.", "A Bader charge is not an oxidation state: in a salt it's usually smaller, and in an alloy it also counts how the atoms share the space.", "Our own script averages the atoms' charges, and gives any maximum of the density on a bond between two like atoms of a non-metal or metalloid to those atoms.", "The values leave out spin–orbit coupling.", "The remaining notes are on the crystal's structure and ground state.", "In a crystal of molecules, the gap in r²SCAN+rVV10 was typically 35 to 45% narrower than by G₀W₀ in our tests.", "With spin–orbit coupling a gap in r²SCAN+rVV10 is usually too narrow, so it needn't be nearer the real one than the gap without."], "structure": {"cell": {"a": 8.061, "b": 10.069, "c": 10.67, "beta": 125.08}, "sites": [["N", "4e", 0.2317, 0.0812, 0.5285], ["H", "4e", 0.0226, 0.0165, 0.6534], ["H", "4e", 0.1351, 0.6142, 1.0118], ["H", "4e", 0.1773, 0.1772, 0.5095], ["H", "4e", 0.1372, 0.697, 0.3035], ["H", "4e", 0.291, 0.0703, 0.4657], ["H", "4e", 0.3372, 0.0501, 0.759], ["H", "4e", 0.3419, 0.6655, 0.6226], ["H", "4e", 0.4637, 0.2285, 0.2423], ["H", "4e", 0.4789, 0.528, 0.1998], ["Pt", "2a", 0, 0, 0], ["C", "4e", 0.0644, 0.5172, 0.9713], ["C", "4e", 0.3475, 0.698, 0.8207], ["C", "4e", 0.4018, 0.063, 0.6941], ["C", "4e", 0.4557, 0.6798, 0.7453], ["O", "4e", 0.2132, 0.7042, 0.2568], ["O", "4e", 0.3797, 0.6326, 0.9287], ["Cl", "4e", 0.1066, 0.1619, 0.1836], ["Cl", "4e", 0.2214, 0.0867, 0.9491]], "relaxed_in": "r²SCAN+rVV10", "starting_structure": "a measured one from the Crystallography Open Database"}, "values": {"mean_charges_e": {"N": -1.08, "H": 0.24, "Pt": 0.57, "C": 0.55, "O": -1.24, "Cl": -0.54}, "charges_of_unlike_sites_e": {"H1": 0.1, "H2": 0.1, "H3": 0.47, "H4": 0.62, "H5": 0.5, "H6": 0.1, "H7": 0.09, "H8": 0.09, "H9": 0.08, "C1": 0.28, "C2": 1.67, "C3": 0.28, "C4": -0.01}, "mean_basin_volumes_Å3": {"N": 9.8, "H": 4.3, "Pt": 20.9, "C": 7.0, "O": 16.5, "Cl": 28.3}}, "ground_state": {"method": "r²SCAN+rVV10", "program": "our DFT code", "energy_above_hull_meV_per_atom": 134, "magnetic_order": "none"}, "run_times": {"this_property": ["Our DFT code, r²SCAN+rVV10 single point with Bader charges (74 atoms, 60 k-points): 44 s on 16 vCPUs (Intel Xeon)."]}}